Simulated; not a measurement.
{"formula": "Sm3MnAlS7", "space_group": "P6_3", "property": "spontaneous polarisation and its reversal", "method": {"name": "r²SCAN, by the Berry phase along a path from a relaxed non-polar structure, at 0 K", "program": "Our DFT code, with our own scripts for that structure, the path, the branch and the barrier", "known_error": "The error of these figures isn't known, since our tests against measurement counted no such run."}, "notes": ["Of six far references that were found, DFT was given only the two that a learned potential, PET-OMat, chose after relaxing each itself. No value here is the potential's.", "References were sought only in the crystal's primitive cell. An antipolar order that needs a larger cell wasn't tried, and could lie far lower, even below the crystal.", "The search can miss a real ferroelectric, as in our tests it did NaNO₂, which reverses by turning its groups.", "The remaining notes are on the crystal's structure and ground state.", "Sm is calculated as trivalent, with its 4f electrons held in the core, so their moment and levels are left out. Its PAW file is pslibrary's, regenerated with an added f projector that was set by agreement with VASP.", "Sm's empty 4f level may really lie below the conduction band, and narrow the gap.", "r²SCAN can choose the wrong magnetic order, or give one to a crystal that really has none."], "caution": "Some of these results are doubtful; see the notes after them.", "structure": {"cell": {"a": 9.856, "c": 6.156}, "sites": [["Sm", "6c", 0.15, 0.3784, 0], ["Mn", "2a", 0, 0, 0.3104], ["Al", "2b", "1/3", "2/3", 0.4221], ["S", "2b", "1/3", "2/3", 0.784], ["S", "6c", 0.0954, 0.5745, 0.2715], ["S", "6c", 0.0991, 0.2397, 0.5751]], "relaxed_in": "r²SCAN", "starting_structure": "a calculated one from the Materials Project"}, "values": {"spontaneous_polarisation_μC_per_cm2": null, "switching_barrier_upper_bound_meV_per_atom": null, "polar_well_depth_upper_bound_meV_per_atom": null, "ideal_switching_field_upper_bound_MV_per_cm": null}, "ground_state": {"method": "r²SCAN", "program": "our DFT code", "energy_above_hull_meV_per_atom": 0, "magnetic_order_without_4f_moments": "antiferromagnetic"}, "notes_on_the_results": {"notes": ["This run failed a check, so its figures are only in these notes, as calculated, and aren't given as values. The route that was found is so long and so high that it says little of the crystal's own polarisation.", "The polarisation came out as 31.3 μC/cm², along −c. The polarisation is the change from the reference, a non-polar structure halfway to the reversed crystal, on the one branch that the Berry phase follows over 10 points of a path from there to the crystal, which are interpolated and not relaxed. It is the charge that this route carries, and one that moves other atoms, or turns whole molecules, can give another size or the opposite sign.", "Relaxed with its symmetry held, the reference has space group P-1, and came out 209 meV per atom above the crystal.", "With its own axes and origin, it has a = 6.429 Å, b = 9.475 Å, c = 9.688 Å, alpha = 61.58°, beta = 88.29° and gamma = 85.11°, with Sm at 2i (0.1811, 0.7953, 0.7949), Sm at 2i (0.299, 0.8162, 0.3975), Sm at 2i (0.2996, 0.3733, 0.8092), Mn at 1a (0, 0, 0), Mn at 1d (0.5, 0, 0), Al at 2i (0.2482, 0.4436, 0.2143), S at 1b (0, 0, 0.5), S at 1c (0, 0.5, 0), S at 1e (0.5, 0.5, 0), S at 1h (0.5, 0.5, 0.5), S at 2i (0.0298, 0.6134, 0.6236), S at 2i (0.2163, 0.111, 0.1149), S at 2i (0.2563, 0.7246, 0.1403), S at 2i (0.2814, 0.1034, 0.7657) and S at 2i (0.4622, 0.2176, 0.3613).", "From the reference to the crystal, the crystal's sites move along the polarisation by Sm +0.28, Mn −0.09, Al +0.76, S1 +0.05, S2 +0.16 and S3 −0.18 Å, measured from the mean of the S atoms. The largest shift in any direction is 1.53 Å, of Al.", "Barrier to reversal: 209 meV per atom, since the reference is the top of the path. Another route could be easier.", "Ideal switching field: 123 MV/cm, from the path's steepest slope of the energy against the polarisation, with the whole crystal turning over at once. Real crystals switch at far lower fields, by moving the walls between domains, if they don't break down first.", "The path has a gap at every point that was calculated, and the reference's is 1.05 eV.", "Another reference, in space group P6_3/m, lies 260 meV per atom above the crystal. Its unrelaxed path's barrier is 260 meV per atom. By that route the polarisation would be 25.9 μC/cm² along +c, since other atoms end in other places, and so more or less charge is carried across the crystal.", "The search found only far references, which take a large shear, or a shift of over 1.2 Å for some atom or 0.56 Å as a root mean square. A real crystal may well not switch by so long a route.", "The remaining notes are on the crystal's structure and ground state.", "Without a U, the gap in r²SCAN of a compound with moments on an open d shell can be several times too narrow."]}, "run_times": {"this_property": ["The learned potential PET-OMat, screening of polarisation-switching paths (24 atoms, 6 paths): 26 s on 4 vCPUs (Intel Xeon).", "Our DFT code, r²SCAN relaxation, 4 runs (24 atoms, spin-polarised): from 18 s (24 k-points, 2 steps) to 53 s (24 k-points, 11 steps) on 16 vCPUs (AMD EPYC), summing to 2.2 min.", "Our DFT code, r²SCAN single point, 2 runs (24 atoms, spin-polarised): 32 s (128 k-points) and 34 s (80 k-points) on 16 vCPUs.", "Our DFT code, r²SCAN single point with band energies, 5 runs (24 atoms, spin-polarised): from 46 s (128 k-points, bands at 21 k-points) to 74 s (80 k-points, bands at 107 k-points) on 16 vCPUs (AMD EPYC), summing to 4.8 min.", "Our DFT code, r²SCAN single point with Berry-phase polarisation, 21 runs (24 atoms, 45 k-points, spin-polarised): 86 s to 3.2 min each on 16 vCPUs, summing to 48 min.", "Together these used 15 vCPU-hours."]}}